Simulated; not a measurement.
{"material": "amorphous SiO₂/largely crystalline HfO₂ with an oxide layer of 75% Ga and 25% Sm", "family": "dipole layers between amorphous silica and largely crystalline hafnia", "design": {"dopant": "Ga", "codopant": "Sm", "share": 25}, "added_cations_1e14_per_cm2": {"Ga": 5.44, "Sm": 1.81}, "method": "Learned potentials made this structure. NEP89 quenched the two films, and PET-MAD relaxed them, and then, with every mass set to 25 u, melted the middle of the stack at 5000 K, held it at 3200 K for 4.5 ps, cooled it to 1400 K in 9 ps and then to 100 K, and relaxed it. r²SCAN in our DFT code at 500 eV (PAW, Γ point, dipole correction) then relaxed it for up to 12 steps, towards 0.12 eV/Å. Atoms tagged 0 stayed where the potentials put them, and those tagged 2 moved as one body. The undoped stacks' and crystalline oxides' values were calculated beforehand in our DFT code, with the same PAW files. A threshold shift is the vacuum step of a blank, which is the same stack with a layer of HfO₂, less this stack's. The learned potential is poor for open 4f shells, so it melted Y in place of Sm, and only the DFT relaxation tells the two apart. There Sm is trivalent, with its 4f electrons held in the core, so their levels are left out of the gap.", "check_against_measurements": "This method missed its check: for six elements, differences between mean shifts were 0.32 V off, where 0.25 was allowed and predicting no change gives 0.44. That supports a large change's direction, and not its size. The other quantities are unchecked. No measured shift was compared for Ga. No measured shift was compared for Sm.", "limits": "There is no silicon channel, gate metal or fixed charge, and the layer was put at the interface by hand. The potentials have no explicit long-range electrostatics. PET-MAD's energies favour large dipoles more than r²SCAN's do, so it probably exaggerates differences between layers. The slab's free faces can set its gap. The melt's height is fixed by an assumed volume for each oxide, which the added thickness mostly repeats.", "note": "This is one small glass. Its step scatters from glass to glass by 0.6 to 1.2 V, depending on the layer, so only the mean of many is a prediction. A state's shares are as our DFT code divides it among the atoms, and another division would give other shares.", "caution": "Some of these results are doubtful; see the notes after them.", "zero_of_the_shifts": "The blank only adds HfO₂ to HfO₂, which should shift nothing, yet its vacuum step lies 0.26 ± 0.05 V from that of the stack with no layer, for an unknown cause. So the zero of these shifts is unsure by about that much, and those from the blank were mostly more negative than the measured ones. This layer's mean shift is negative from the blank and positive from the stack with no layer, so the calculation doesn't show which way it moves a threshold.", "threshold_shift_of_all_cells_V": {"mean": -0.118, "standard_error": 0.086, "cells": 127, "mean_from_the_stack_with_no_layer": 0.145}, "r2SCAN": {"vacuum_step_hafnia_less_silica_eV": -2.601, "slab_gap_eV": 3.454, "highest_filled_state_shares": {"O": 0.94, "Si": 0.04, "Hf": 0.0, "Sm": 0.02, "Ga": 0.0}, "lowest_empty_state_shares": {"O": 0.47, "Si": 0.0, "Hf": 0.53, "Sm": 0.0, "Ga": 0.0}, "threshold_shift_V": 1.51, "largest_force_left_eV_per_angstrom": 0.118, "dopants": {"Ga": {"effective_coordination_number": 4.19, "oxygen_bond_angstrom": 1.862, "share_of_its_oxygens_on_Si": 0.42, "share_of_its_oxygens_on_Hf": 0.53}, "Sm": {"effective_coordination_number": 5.08, "oxygen_bond_angstrom": 2.32, "share_of_its_oxygens_on_Si": 0.45, "share_of_its_oxygens_on_Hf": 0.45}}, "Si_O_Si_bridges": 42, "oxygens_on_one_Si": 12, "O_O_bonds": 0}, "structure_from_the_learned_potentials": {"cell_angstrom": [10.5, 10.5, 29.0], "elements": "O O O Si O O Si Si O O O O O O Si O O Si Si O O O Si O O Si Si Si Si O O O Si Si O O O O O O O O O Si O Si O O O O O O Si Si Si O Si O Si O Si O O Si O Si Si O O O O O O O Hf Hf O O O Hf O O O Hf O Hf Hf O O O O Hf O Hf O O Hf O Hf O Hf O O Hf O Hf O O O O O O Hf O O O O Hf Hf Hf O O O O O Hf O Hf O O O Hf Hf Hf O O Hf O Hf O O O O O Sm O Ga Ga O Ga Ga O O O O O O O O Ga Ga Sm O O", "tags": "01010100010011000111100111110000001010000111001100110011100000001111001121211112211112222111111121111222212212222111221122211112121121122122112111111111111111111111", "positions_angstrom": [[1.491, 1.993, 8.865], [2.539, 3.83, 10.598], [9.067, 2.102, 5.359], [3.1, 7.379, 11.999], [9.126, 8.83, 7.517], [2.764, 3.555, 13.338], [10.117, 4.784, 8.241], [3.852, 3.66, 6.528], [1.049, 8.034, 7.583], [2.933, 7.634, 10.386], [8.272, 7.332, 5.516], [5.706, 0.946, 8.086], [7.213, 2.035, 9.881], [0.413, 10.138, 9.029], [5.2, 6.271, 7.142], [8.322, 10.027, 5.321], [3.523, 3.583, 8.088], [1.027, 0.804, 9.934], [2.139, 4.383, 12.059], [0.549, 4.388, 12.174], [7.404, 7.622, 10.689], [2.605, 4.09, 5.616], [10.39, 8.672, 8.519], [2.148, 0.098, 11.03], [9.364, 6.293, 11.832], [10.142, 1.244, 12.595], [6.609, 9.001, 10.521], [9.698, 4.782, 11.404], [1.323, 4.971, 5.99], [8.034, 4.657, 5.713], [4.728, 7.453, 6.137], [4.507, 6.543, 8.59], [7.152, 0.854, 8.837], [3.943, 8.838, 6.432], [2.688, 5.87, 12.257], [4.949, 4.838, 6.438], [10.04, 4.723, 9.815], [9.481, 3.463, 7.537], [6.614, 1.457, 5.64], [8.233, 0.871, 7.618], [0.058, 4.29, 5.251], [7.429, 9.908, 9.485], [0.536, 10.498, 13.122], [3.997, 7.936, 9.232], [1.112, 4.947, 7.618], [1.286, 8.006, 5.971], [0.023, 1.514, 11.022], [3.949, 1.802, 9.97], [4.82, 10.1, 6.006], [6.773, 6.34, 7.404], [8.465, 3.87, 11.829], [9.946, 7.952, 9.913], [9.26, 3.594, 5.92], [5.319, 1.043, 6.496], [2.892, 2.819, 9.358], [4.58, 7.67, 12.558], [1.98, 10.012, 12.62], [9.29, 6.03, 7.601], [9.034, 8.709, 5.892], [0.013, 8.662, 5.243], [8.076, 6.075, 6.52], [2.578, 8.879, 5.582], [1.52, 6.485, 5.493], [8.101, 0.973, 5.995], [5.105, 8.854, 9.98], [3.091, 3.967, 14.893], [8.968, 7.713, 11.221], [8.938, 8.815, 12.392], [3.565, 8.89, 8.012], [4.25, 2.17, 6.1], [6.375, 9.938, 11.833], [10.335, 2.412, 13.669], [6.913, 5.378, 23.051], [9.902, 3.794, 19.018], [4.201, 5.615, 23.151], [5.539, 8.822, 19.08], [2.698, 0.613, 19.777], [4.133, 1.646, 17.392], [0.906, 5.715, 17.144], [4.318, 1.712, 23.19], [8.225, 0.263, 23.193], [9.786, 7.446, 19.14], [4.965, 3.437, 19.722], [9.131, 9.403, 19.328], [9.17, 6.561, 15.295], [6.983, 7.305, 22.364], [1.419, 3.571, 21.582], [5.28, 7.328, 23.584], [10.499, 3.495, 23.17], [9.167, 0.673, 18.207], [8.72, 8.896, 17.317], [3.506, 2.219, 19.15], [3.97, 8.116, 15.444], [7.678, 0.139, 16.776], [8.256, 1.488, 20.801], [9.726, 3.04, 16.618], [9.576, 9.085, 22.986], [6.177, 4.44, 17.187], [5.428, 5.246, 18.85], [8.478, 5.829, 17.599], [0.868, 3.804, 17.447], [8.042, 8.063, 23.757], [8.328, 6.188, 21.22], [9.192, 5.114, 22.745], [5.708, 1.961, 21.757], [2.847, 6.898, 16.607], [2.732, 2.121, 22.109], [4.912, 5.402, 21.336], [3.755, 8.898, 18.118], [2.347, 5.027, 22.588], [2.996, 0.004, 23.35], [8.5, 9.018, 21.276], [6.403, 3.883, 21.603], [6.384, 9.302, 14.464], [3.291, 9.179, 21.02], [1.928, 7.048, 19.976], [10.275, 6.774, 23.23], [4.191, 8.942, 22.82], [8.501, 2.36, 18.991], [7.644, 5.36, 15.732], [4.649, 3.662, 23.665], [5.509, 0.022, 23.311], [8.036, 3.302, 22.649], [6.03, 9.546, 17.231], [0.477, 9.926, 19.775], [9.075, 5.578, 19.495], [2.959, 5.553, 15.163], [9.403, 1.807, 22.527], [8.5, 0.984, 12.517], [0.224, 0.357, 23.138], [3.847, 5.94, 17.991], [9.928, 7.27, 16.957], [6.845, 0.122, 21.685], [2.086, 8.825, 19.221], [1.978, 3.465, 19.276], [2.894, 7.355, 23.046], [1.705, 0.225, 21.617], [6.977, 10.127, 19.587], [1.311, 6.832, 21.839], [5.816, 8.776, 21.417], [0.373, 1.88, 21.11], [0.072, 5.156, 21.126], [0.853, 8.801, 21.953], [7.425, 4.189, 19.854], [4.468, 10.198, 15.874], [2.011, 8.399, 12.662], [6.08, 2.665, 14.204], [5.57, 2.691, 16.806], [8.604, 0.553, 15.104], [5.365, 7.725, 14.202], [7.581, 2.359, 11.574], [7.647, 3.503, 14.787], [2.166, 3.246, 16.033], [5.942, 2.248, 12.482], [7.034, 1.934, 17.737], [1.337, 8.221, 17.232], [6.012, 1.309, 15.501], [3.289, 0.114, 13.385], [4.657, 3.454, 15.126], [9.182, 2.337, 15.034], [7.692, 9.864, 13.249], [4.522, 0.704, 11.595], [6.292, 7.032, 19.192], [6.259, 6.313, 14.87]]}, "structure_after_r2SCAN": {"cell_angstrom": [10.5, 10.5, 29.0], "elements": "O O O Si O O Si Si O O O O O O Si O O Si Si O O O Si O O Si Si Si Si O O O Si Si O O O O O O O O O Si O Si O O O O O O Si Si Si O Si O Si O Si O O Si O Si Si O O O O O O O Hf Hf O O O Hf O O O Hf O Hf Hf O O O O Hf O Hf O O Hf O Hf O Hf O O Hf O Hf O O O O O O Hf O O O O Hf Hf Hf O O O O O Hf O Hf O O O Hf Hf Hf O O Hf O Hf O O O O O Sm O Ga Ga O Ga Ga O O O O O O O O Ga Ga Sm O O", "tags": "01010100010011000111100111110000001010000111001100110011100000001111001121211112211112222111111121111222212212222111221122211112121121122122112111111111111111111111", "positions_angstrom": [[1.491, 1.993, 8.865], [2.462, 3.89, 10.486], [9.067, 2.102, 5.359], [2.976, 7.342, 11.957], [9.126, 8.83, 7.517], [2.63, 3.371, 13.142], [10.117, 4.784, 8.241], [3.852, 3.66, 6.528], [1.049, 8.034, 7.583], [2.884, 7.635, 10.346], [8.272, 7.332, 5.516], [5.706, 0.946, 8.086], [7.253, 2.1, 9.795], [0.344, 10.167, 8.999], [5.2, 6.271, 7.142], [8.322, 10.027, 5.321], [3.523, 3.583, 8.088], [0.972, 0.823, 9.896], [2.041, 4.344, 11.96], [0.461, 4.312, 12.15], [7.441, 7.575, 10.626], [2.605, 4.09, 5.616], [10.39, 8.672, 8.519], [2.029, 0.029, 10.993], [9.376, 6.273, 11.82], [10.028, 1.264, 12.509], [6.627, 8.945, 10.546], [9.619, 4.752, 11.388], [1.323, 4.971, 5.99], [8.034, 4.657, 5.713], [4.728, 7.453, 6.137], [4.507, 6.543, 8.59], [7.152, 0.854, 8.837], [3.943, 8.838, 6.432], [2.618, 5.818, 12.223], [4.949, 4.838, 6.438], [9.991, 4.702, 9.81], [9.481, 3.463, 7.537], [6.614, 1.457, 5.64], [8.233, 0.871, 7.618], [0.058, 4.29, 5.251], [7.402, 9.942, 9.56], [0.387, 10.495, 13.067], [3.985, 7.926, 9.224], [1.112, 4.947, 7.618], [1.286, 8.006, 5.971], [0.018, 1.581, 10.987], [3.885, 1.785, 9.972], [4.82, 10.1, 6.006], [6.773, 6.34, 7.404], [8.344, 3.899, 11.818], [9.987, 7.935, 9.908], [9.26, 3.594, 5.92], [5.319, 1.043, 6.496], [2.87, 2.821, 9.334], [4.428, 7.738, 12.525], [1.786, 9.931, 12.55], [9.29, 6.03, 7.601], [9.034, 8.709, 5.892], [0.013, 8.662, 5.243], [8.076, 6.075, 6.52], [2.578, 8.879, 5.582], [1.52, 6.485, 5.493], [8.101, 0.973, 5.995], [5.105, 8.832, 9.999], [2.808, 3.72, 14.728], [8.994, 7.681, 11.194], [8.959, 8.767, 12.37], [3.565, 8.89, 8.012], [4.25, 2.17, 6.1], [6.372, 9.758, 11.929], [10.138, 2.358, 13.674], [6.696, 5.034, 22.737], [9.675, 3.412, 18.841], [3.984, 5.271, 22.837], [5.003, 8.556, 18.952], [2.386, 0.209, 19.417], [3.743, 1.49, 17.218], [0.488, 5.357, 17.032], [4.1, 1.369, 22.876], [8.008, -0.08, 22.879], [9.524, 7.152, 18.829], [4.738, 3.102, 19.503], [8.739, 9.072, 18.985], [8.873, 6.108, 15.014], [6.765, 6.962, 22.05], [1.202, 3.227, 21.267], [5.062, 6.984, 23.27], [10.282, 3.152, 22.856], [8.761, 0.24, 17.798], [8.25, 8.465, 16.99], [3.254, 1.895, 19.027], [3.718, 7.855, 15.272], [7.15, -0.356, 16.402], [8.067, 1.121, 20.446], [9.397, 2.608, 16.576], [9.358, 8.742, 22.672], [5.892, 4.127, 16.998], [5.103, 4.952, 18.628], [8.128, 5.523, 17.364], [0.609, 3.47, 17.268], [7.824, 7.72, 23.443], [8.111, 5.844, 20.906], [8.974, 4.771, 22.43], [5.491, 1.618, 21.443], [2.596, 6.65, 16.421], [2.514, 1.778, 21.794], [4.694, 5.058, 21.022], [3.276, 8.365, 17.835], [2.13, 4.684, 22.274], [2.779, -0.339, 23.036], [8.283, 8.675, 20.961], [6.186, 3.54, 21.288], [6.49, 8.976, 14.55], [3.165, 8.808, 20.63], [1.65, 6.668, 19.657], [10.057, 6.431, 22.916], [3.973, 8.598, 22.506], [8.25, 1.985, 18.55], [7.288, 5.033, 15.525], [4.431, 3.319, 23.351], [5.292, -0.321, 22.996], [7.819, 2.958, 22.335], [5.422, 9.394, 17.106], [0.08, 9.635, 19.48], [8.874, 5.222, 19.194], [2.6, 5.289, 15.007], [9.185, 1.463, 22.213], [8.42, 0.962, 12.338], [0.006, 0.014, 22.824], [3.485, 5.46, 17.726], [9.561, 6.925, 16.64], [6.628, -0.222, 21.37], [1.584, 8.436, 18.889], [1.755, 3.158, 19.095], [2.677, 7.012, 22.732], [1.487, -0.118, 21.303], [6.637, 9.766, 19.313], [1.094, 6.489, 21.525], [5.599, 8.433, 21.103], [0.186, 1.521, 20.826], [-0.138, 4.827, 20.842], [0.636, 8.458, 21.639], [7.191, 3.875, 19.551], [3.763, 10.061, 15.725], [1.81, 8.319, 12.569], [5.743, 2.388, 14.032], [5.25, 2.402, 16.599], [8.285, 0.298, 14.839], [5.248, 7.61, 14.164], [7.473, 2.378, 11.516], [7.33, 3.163, 14.659], [1.842, 2.936, 15.786], [5.788, 2.13, 12.291], [6.684, 1.554, 17.413], [0.95, 7.899, 16.903], [5.547, 0.963, 15.224], [3.08, -0.023, 13.386], [4.371, 3.225, 14.99], [8.878, 2.062, 14.912], [7.719, 9.772, 13.266], [4.416, 0.441, 11.489], [5.811, 6.806, 18.891], [5.927, 6.032, 14.686]]}, "notes_on_the_results": {"known_limit": "Where our DFT code holds a lanthanide's 4f shell in the core, it uses pslibrary's PAW files with an added f projector. That projector was set by agreement with VASP, so a repeat in VASP isn't wholly independent. "}, "run_times": ["melt and quench of 2 cells with the learned potential PET-MAD, 64 runs (164 atoms): 2,119 to 5,181 s each on 4 vCPUs (AMD EPYC, Intel Xeon).", "r²SCAN relaxation in our DFT code, 128 runs (164 atoms): 123 to 855 s each on 16 vCPUs (AMD EPYC, Intel Xeon).", "HSE06 single point in our DFT code, 4 runs (164 atoms): 440 to 937 s each on 16 vCPUs (AMD EPYC, Intel Xeon)."]}